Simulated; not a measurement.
{"fragment": "Ru(C6H6)(tmm)", "formula": "RuC10H12", "covered_by": "H*, 16 in the cell, or 10.1 a nm²", "abbreviations": {"tmm": "trimethylenemethane, C4H6", "C6H6": "benzene, C6H6"}, "face": "Ru(0001)", "about": "Part of a network of reactions for the thermal atomic layer deposition of Ru on itself. The slab was cut from the crystal at rev-vdW-DF2's lattice (a = 2.711, c = 4.276 Å), and is 6.4 Å thick, with its lowest 50% of atoms held. In rev-vdW-DF2's tests of this slab with Cl, CO and an adatom, a finer k-mesh than the energies' moved an energy of adsorption by up to 0.01 eV (0.5%), a wider cell (where the site was the same) by 0.01 eV (0.6%), and more held layers by 0.07 eV (3.3%), where the percentages are of those energies' mean size.", "method": "Plane-wave PAW DFT in our DFT code. rev-vdW-DF2 made the structures and vibrations, from starts that learned potentials proposed, and r²SCAN+rVV10, optB88-vdW and RPBE are single points on those structures. optB88-vdW is close kin to rev-vdW-DF2, so their agreement shows little. RPBE has no dispersion, so it binds large fragments too weakly, to the slab and to each other. A star marks what is adsorbed. Energies are electronic, with no zero-point energy unless they say so. PET-MAD ran with D3 dispersion. The slab is Ru100, with its lowest 50 atoms held, in a cell of 1.59 nm² by 27.5 Å, with a dipole correction. Its k-mesh is 2×2 shifted for structures and 3×3 shifted for energies, which are extrapolated from a Gaussian smearing of 0.2 eV. Each energy had a search for lower electronic states. rev-vdW-DF2's also tested for a magnet, and the other methods have spin only where it found one. In a bond or a structure the slab's atoms are marked (s) and the layer's (l), and z is from the slab's highest atom under the layer alone. Atoms count as bonded within 1.22 times the sum of their covalent radii plus 0.1 Å, and hollows of different stacking aren't told apart. Wavenumbers are with the slab held still, so by the reduced mass the stretch of a bond to one of its atoms is too low, by up to about half where that atom is much the lighter. The layer is held still too, so the stretch of a heavy atom's bond to one of its light atoms can be several times too low. The layer's copies are spectators, and whatever the equation names is added to them. Every structure has that same count, which stay whole on the slab but are arranged anew, and its energy is taken against the layer alone, as its own search arranged it, which needn't be the lowest way. What is added can squeeze the spectators into the rest of a small cell, which can cost more than on a wide face at this coverage. Only a metal atom that is added, bare or in a complex, may bond to spectators, and not if one of its ligands is their like. Any other bond to one counts as another species, and so as another step. Whether such a layer would form, or last at a process's temperature, isn't tested here.", "the_layer_alone_in_rev-vdW-DF2": {"copies_by_their_bonds": {"H to 3 Ru": 16}}, "known_errors": ["Against 9 binding energies of H, O and small molecules on Ru, Rh and Ir, derived from measurements, the mean absolute error was 0.33 eV (29% of the mean size) in rev-vdW-DF2, 0.49 (43%) in r²SCAN+rVV10, 0.33 (29%) in optB88-vdW and 0.29 (25%) in RPBE. In rev-vdW-DF2, all of them were too strong. RPBE's error is mostly that of NH₃ and two alkanes, which it binds too weakly or not at all. In rev-vdW-DF2, 7 differences between them of over 0.2 eV (0.61 on average) were 25% off, and 100% had the right sign. So rev-vdW-DF2 missed our pass mark (0.2 eV and 25%, with differences under 50% off and 85% right in sign). Trends between faces are barely tested. No measured case had a halogen, a precursor or a large ligand, or was on Mo or a compound.", "In all 26 whole reactions that were checked against tabulated enthalpies (of metal halides, carbonyls and RuO₄), all four methods put the way from the gaseous precursor to the film too far uphill, by a mean 1.6 to 1.9 eV a molecule (47% to 57% of the mean size). Their spread doesn't show this error, and how it's shared among the steps is unknown.", "That check is of clean faces. Among spectators only two values were checked, water's binding among O on Ru and CO's barrier to burning among O on Rh (with 0.44 of a layer, against the measured 0.5), and the mean absolute error was 0.18 eV (20% of the mean size) in rev-vdW-DF2, 0.33 (37%) in r²SCAN+rVV10, 0.18 (21%) in optB88-vdW and 0.27 (30%) in RPBE. These are too few for a pass.", "A lower arrangement may exist. A fragment that is no step's reactant has seldom had such a start.", "Of 161 random states and tops on covered faces, a search twice as long from another seed found one lower by over 0.1 eV for 29 (18%), by 1.12 eV at most, and only a higher one for 25. It found one for 1 of the 2 that had none.", "In 14 random cases with no spin in the narrower cells, VASP's r²SCAN+rVV10 gave the saddles' heights over their two ends within 0.008 eV of this program's on average (1.0% of their mean size), and 0.04 eV at worst."], "search": "The learned potential PET-MAD relaxed 56 starts, and then 32 changes to the lowest. The starts brought the free molecule down onto the layer or into a hole in it, or took its poses from the clean face, so a lower form may lie behind a barrier. Another learned potential relaxed the lowest again. DFT relaxed 6 of the proposed structures.", "reaction": "Ru(C6H6)(tmm)(g) → Ru(C6H6)(tmm)*", "its_energy_eV": {"covered": {"rev-vdW-DF2": -1.49, "r²SCAN+rVV10": -1.87, "optB88-vdW": -1.39, "RPBE": 0.5, "range": "2.37 eV, 181% of their mean size (0.48 eV without RPBE)", "signs": "differ, but only by RPBE's"}, "clean": {"rev-vdW-DF2": -1.74, "r²SCAN+rVV10": -2.09, "optB88-vdW": -1.64, "RPBE": 0.19}}, "rise_from_the_clean_face_eV": {"rev-vdW-DF2": 0.25, "r²SCAN+rVV10": 0.22, "optB88-vdW": 0.25, "RPBE": 0.31, "range": "0.09 eV, 35% of their mean size (0.03 eV without RPBE)", "signs": "agree"}, "in_rev-vdW-DF2": {"bonded": "C to 1 Ru (×6)", "bonded_on_the_clean_face": "C to 1 Ru (×3)", "bonds_to_the_slab_Å": {"C12–Ru(s)": [2.32], "C14–Ru(s)": [2.35], "C16–Ru(s)": [2.32], "C18–Ru(s)": [2.36], "C20–Ru(s)": [2.32], "C22–Ru(s)": [2.35]}, "own_bonds_Å": {"Ru1–C2": 2.17, "Ru1–C5": 2.03, "C2–C5": 1.44, "Ru1–C6": 2.17, "C5–C6": 1.44, "Ru1–C9": 2.17, "C5–C9": 1.44, "Ru1–C12": 2.29, "Ru1–C14": 2.27, "C12–C14": 1.46, "Ru1–C16": 2.29, "C14–C16": 1.47, "Ru1–C18": 2.27, "C16–C18": 1.46, "Ru1–C20": 2.29, "C18–C20": 1.47, "Ru1–C22": 2.27, "C12–C22": 1.47, "C20–C22": 1.46}, "bader_charge_e": -0.14, "bader_charges_e": {"Ru1": 0.67, "C2": -0.14, "C5": -0.07, "C6": -0.14, "C9": -0.14, "C12": -0.17, "C14": -0.16, "C16": -0.17, "C18": -0.16, "C20": -0.17, "C22": -0.16}, "work_function_eV": {"the_layer_alone": 5.28, "with_it": 4.46}, "wavenumbers_cm-1": "38 45 51 79 97 98 103 202 202 248 250 302 358 359 391 412 412 435 437 455 551 552 741 749 760 760 771 784 785 843 845 849 860 880 881 907 915 915 933 948 975 1010 1010 1070 1071 1111 1278 1283 1331 1332 1346 1347 1369 1370 1445 1445 1455 3027 3029 3032 3082 3084 3086 3091 3093 3095 3114 3116 3116", "to_the_nearest_spectators_Å": ["H17–H(l) 3.09", "H13–H(l) 3.11", "H21–H(l) 3.11"], "structure_Å": "Ru1 0.00 0.00 3.95; C2 0.10 1.39 5.61; H3 1.07 1.89 5.71; H4 -0.78 2.02 5.72; C5 0.01 0.00 5.97; C6 1.16 -0.78 5.60; H7 2.15 -0.34 5.70; H8 1.12 -1.87 5.70; C9 -1.24 -0.61 5.61; H10 -2.16 -0.03 5.72; H11 -1.35 -1.70 5.71; C12 -0.76 1.26 2.19; H13 -1.29 2.16 2.49; C14 -1.46 -0.01 2.20; H15 -2.52 -0.04 2.49; C16 -0.72 -1.28 2.18; H17 -1.23 -2.19 2.48; C18 0.74 -1.25 2.20; H19 1.29 -2.15 2.48; C20 1.46 0.03 2.18; H21 2.51 0.04 2.48; C22 0.71 1.28 2.20; H23 1.22 2.20 2.48; Ru(s) -1.39 0.80 0.00; Ru(s) -0.01 -1.59 -0.01; Ru(s) 1.37 0.80 -0.01; H(l) -0.03 -4.65 1.04; H(l) -4.03 2.33 1.04; H(l) 4.01 2.35 1.04"}, "run_times": ["a search for a fragment's layers with the learned potential PET-MAD (138 atoms): 2,236 s on 16 vCPUs (AMD EPYC).", "anneals by molecular dynamics, and relaxations with a learned potential, and not DFT (116 atoms): 110 s on one shared H100.", "relaxations with a learned potential, and not DFT, 2 runs (116 to 139 atoms): 1 to 3 s each on one shared H100.", "rev-vdW-DF2 relaxation of a slab in our DFT code, 11 runs (116 to 139 atoms): 65 to 2,981 s each on 16 vCPUs (AMD EPYC, Intel Xeon).", "rev-vdW-DF2 single point on a slab in our DFT code, with a search for lower electronic states, 4 runs (116 to 139 atoms): 39 to 3,290 s each on 16 vCPUs (AMD EPYC).", "a search for a fragment's poses with the learned potential PET-MAD (123 atoms): 1,322 s on 16 vCPUs (AMD EPYC).", "a search for a fragment's poses among spectators with the learned potential PET-MAD (139 atoms): 398 s on 16 vCPUs (AMD EPYC).", "r²SCAN+rVV10 single point on a slab in our DFT code, with a search for lower electronic states, 2 runs (116 to 139 atoms): 326 to 438 s each on 16 vCPUs (AMD EPYC).", "optB88-vdW single point on a slab in our DFT code, with a search for lower electronic states, 2 runs (116 to 139 atoms): 128 to 280 s each on 16 vCPUs (AMD EPYC, Intel Xeon).", "RPBE single point on a slab in our DFT code, with a search for lower electronic states, 2 runs (116 to 139 atoms): 71 to 101 s each on 16 vCPUs (AMD EPYC).", "rev-vdW-DF2 force constants of an adsorbate by finite differences in our DFT code, 4 runs (139 atoms): 1,014 to 3,030 s each on 16 vCPUs (AMD EPYC, Intel Xeon)."]}